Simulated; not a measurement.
{"formula": "K3CrBr6", "space_group": "P2_1/c", "property": "refractive index and optical absorption", "method": {"name": "r²SCAN+U+rVV10 by independent particles, moved to HSE06's gap, without excitons, local fields, phonons or spin–orbit coupling", "program": "dft", "known_error": "We have no test on magnets, and in our tests on 54 other crystals with direct gaps over 1.2 eV, it missed the refractive index measured below the gap by 3% on average."}, "notes": ["In a magnet one shift for all transitions is crude, and those within an ion's own shell, which colour many such crystals, are missing.", "The onsets share the error of HSE06's gap. In our tests on 44 magnetic insulators of 3d metals, HSE06 missed the measured gap, mostly an edge of absorption, by 0.7 eV on average, and was usually too wide.", "Coordinates of k are in the reciprocal axes of the conventional cell.", "The remaining notes are on the crystal's structure and ground state.", "In our tests on five chlorides and bromides, the gap in r²SCAN with a U was up to 1.5 eV too narrow.", "r²SCAN+U+rVV10 can choose the wrong magnetic order, or give one to a crystal that really has none."], "caution": "The crystal's structure or ground state is in some doubt; see the notes after the results.", "values": {"refractive_index_at_long_wavelengths": 1.8, "electronic_permittivity": 3.24, "refractive_index_at_589_nm": 1.86, "birefringence_at_long_wavelengths": 0.007, "birefringence_at_589_nm": 0.009, "abbe_number": 16, "onset_of_direct_absorption_at_1_per_μm_eV": 3.42, "onset_above_band_gap_eV": 0.13, "onset_of_direct_absorption_at_10_per_μm_eV": 3.58, "direct_absorption_at_589_nm_per_μm": 0, "efficiency_of_an_ideal_solar_cell_0.5_μm_thick_by_direct_absorption_percent": 1.6}, "structure": {"cell": {"a": 7.347, "b": 7.973, "c": 13.052, "beta": 124.38}, "sites": [["K", "2a", 0, 0, 0], ["K", "4e", 0.2883, 0.0882, 0.7547], ["Cr", "2d", 0.5, 0, 0.5], ["Br", "4e", 0.168, 0.0302, 0.2797], ["Br", "4e", 0.2658, 0.6614, 0.0521], ["Br", "4e", 0.4039, 0.2252, 0.0571]], "relaxed_in": "r²SCAN+U+rVV10 (U = 1 eV on Cr)", "starting_structure": "a calculated one from the Alexandria database"}, "ground_state": {"method": "r²SCAN+U+rVV10", "program": "dft", "energy_above_hull_meV_per_atom": 12, "magnetic_order": "ferromagnetic", "kind_of_order_is_decided_in_this_method": false}, "notes_on_the_results": {"notes": ["Every transition is moved up by 0.94 eV, which makes the least direct gap 3.38 eV, as in HSE06. The band gap in HSE06 is 3.29 eV, and without a phonon or the flip of a spin nothing is absorbed between the two.", "The transition across r²SCAN+U+rVV10's least direct gap, at the zone-boundary point k = (0.5, 0.5, −1), is weak: its Kane energy 2|p|²/m is 0.01 eV, as a mean over polarisations. Several states lie at each end, and the Kane energy is summed over those at one end. The first transition at that point whose mean Kane energy is 1 eV or more lies 2.01 eV higher.", "The polarisations' onsets lie close together: their spread, from where one reaches 1 per μm to where all do, is 0.03 eV.", "Up to 10 eV, the mean ε₂, smoothed by 0.1 eV, has peaks of 2.0 at 3.7 eV, 6.2 at 5.5 eV and 2.4 at 7.2 eV.", "The remaining notes are on the crystal's structure and ground state.", "The magnetic order is undecided, since the lowest states are too close to rank with confidence. The spins lie 7.3 Å or more apart and hardly couple, so they would be paramagnetic at all but the lowest temperatures."]}, "run_times": {"this_property": ["HSE06 single point with band energies (20 atoms, 12 k-points, bands at 7 k-points, spin-polarised): 59 s on 16 vCPUs (Intel Xeon).", "r²SCAN+U+rVV10 single point with independent-particle optics (20 atoms, 72 k-points, 36-point k-mesh for the optics, 206 bands, k·p interpolation between the k-points, spin-polarised): 46 s on 16 vCPUs (AMD EPYC).", "r²SCAN+U+rVV10 single point with independent-particle optics (20 atoms, 72 k-points, 1 k-point for the optics, 49 empty bands, spin-polarised): 51 s on 16 vCPUs (AMD EPYC).", "Together these used 42 vCPU-minutes."]}}